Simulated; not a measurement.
{"formula": "NbVMo3", "space_group": "Cmcm", "property": "relaxed structure and formation energy", "method": {"name": "r²SCAN", "program": "dft", "known_error": "On alloys and other crystals with few anions or none in our tests, it missed measured formation enthalpies by 0.05 eV per atom and volumes by 1.5% on average. Its competing phases and elements may have used any of our builds. Put on one zero, their energies agreed within 0.13 meV per atom in nine of ten, but about one magnetic run in fifty ended in another state."}, "notes": ["A learned potential took the relaxation's first steps, and DFT finished it. No distortion of lower symmetry was looked for, except any that an order of spins or orbitals brings, so the crystal may be unstable against one.", "The hull is built from a list of measured and predicted phases of these elements, in the same method. Most of those were relaxed by a learned potential and then loosely by DFT, which in a few left the potential's cell as it was.", "In our tests the cohesive energies of 22 transition metals missed by 0.4 eV per atom on average, and a compound carries its elements' errors in proportion.", "The states at the Fermi level are averaged over about 0.1 eV.", "A label such as Mo1 counts that element's sites, in the structure's order.", "The formation energy is relative to bcc Nb, bcc V and bcc Mo.", "Our list of phases has no other structure of this formula, so none was compared."], "structure": {"cell": {"a": 4.443, "b": 15.691, "c": 4.452}, "sites": [["Nb", "4c", 0, 0.0527, 0.25], ["V", "4c", 0, 0.2493, 0.25], ["Mo", "4c", 0, 0.4466, 0.25], ["Mo", "4c", 0, 0.6537, 0.25], ["Mo", "4c", 0, 0.8472, 0.25]], "relaxed_in": "r²SCAN", "before_relaxation": {"source": "a calculated one from the Alexandria database", "space_group": "Cmcm", "cell": {"a": 4.468, "b": 15.801, "c": 4.473}, "sites": [["Nb", "4c", 0, 0.0528, 0.25], ["V", "4c", 0, 0.2495, 0.25], ["Mo", "4c", 0, 0.4465, 0.25], ["Mo", "4c", 0, 0.6538, 0.25], ["Mo", "4c", 0, 0.847, 0.25]]}}, "values": {"formation_energy_eV_per_atom": -0.1, "energy_above_hull_meV_per_atom": 33, "cohesive_energy_eV_per_atom": 5.7, "band_gap_eV": 0.0, "states_at_fermi_level_per_eV_per_atom": 0.57, "unenhanced_sommerfeld_coefficient_mJ_per_K2_per_mol_of_atoms": 1.33, "density_g_per_cm3": 9.24, "volume_Å3_per_atom": 15.52, "magnetic_order": "none", "dimensions_of_bonding": 3, "is_polar": false, "nearest_neighbours_Å": {"V–Mo": 2.68, "Mo–Mo": 2.71, "Nb–Mo": 2.72}, "neighbours": {"Nb": "11 Mo (6 at 2.72 to 2.78 and 5 at 3.14 to 3.22 Å), 2 Nb at 2.77 Å and 1 V at 3.09 Å", "V": "9 Mo (8 at 2.68 to 2.70 and 1 at 3.09 Å), 1 Nb at 3.09 Å and 4 V at 3.15 Å", "Mo1": "7 Mo (6 at 2.71 to 2.79 and 1 at 3.25 Å), 6 Nb (2 at 2.78 and 4 at 3.14 Å) and 1 V at 3.09 Å", "Mo2": "4 V (2 at 2.68 and 2 at 2.70 Å), 8 Mo at 2.73 to 3.25 Å and 2 Nb at 2.73 Å", "Mo3": "4 V (2 at 2.69 and 2 at 2.70 Å), 7 Mo (2 at 2.71, 1 at 3.04 and 4 at 3.14 Å) and 3 Nb (2 at 2.72 and 1 at 3.22 Å)"}, "lowest_mixture_of_other_formulas": [{"formula": "Nb4Mo5", "space_group": "P-3m1", "share_of_atoms": 0.45, "formation_energy_eV_per_atom": -0.133, "structure_is_by_analogy": true}, {"formula": "VMo2", "space_group": "I4/mmm", "share_of_atoms": 0.3, "formation_energy_eV_per_atom": -0.131, "structure_is_from": "Alexandria"}, {"formula": "V2Mo3", "space_group": "R-3m", "share_of_atoms": 0.25, "formation_energy_eV_per_atom": -0.137, "structure_is_from": "Alexandria"}], "energy_above_that_mixture_meV_per_atom": 33}, "notes_on_the_results": {"notes": ["No lower state came from starting with parallel or opposed spins."]}, "run_times": {"relaxation_and_ground_state": ["The learned potential PET-OMat, first guess at the structure, which DFT may not use (10 atoms): 10 s on 4 vCPUs (AMD EPYC).", "r²SCAN single point, 9 runs (10 atoms): from 10 s (240 k-points, light settings) to 27 s (216 k-points, spin-polarised, light settings) on 4 vCPUs (AMD EPYC), summing to 2.6 min.", "r²SCAN single point, 4 runs (20 atoms, spin-polarised, light settings): from 16 s (120 k-points) to 32 s (144 k-points) on 16 vCPUs (AMD EPYC), summing to 82 s.", "r²SCAN relaxation, 2 runs (10 atoms): 8 s (280 k-points, 6 steps) and 16 s (576 k-points, 5 steps) on 16 vCPUs (AMD EPYC).", "r²SCAN single point with band energies (10 atoms, 280 k-points, bands at 262 k-points): 11 s on 16 vCPUs (AMD EPYC).", "Together these used 42 vCPU-minutes."]}}